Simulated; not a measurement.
{"fragment": "Al(acac)", "formula": "AlC5H7O2", "abbreviations": {"acac": "acetylacetonate, C5H7O2"}, "face": "Ir(111)", "about": "Part of a network of reactions for the thermal atomic layer deposition of Ir on itself. The slab was cut from the crystal at rev-vdW-DF2's lattice (a = 3.859 Å), and is 11.1 Å thick, with its lowest 67% of atoms held. In rev-vdW-DF2's tests of this slab with Cl, CO and an adatom, a finer k-mesh than the energies' moved an energy of adsorption by up to 0.02 eV (1.0%), a wider cell (where the site was the same) by 0.05 eV (2.3%), and more held layers by 0.06 eV (2.9%), where the percentages are of those energies' mean size.", "method": "Plane-wave PAW DFT. rev-vdW-DF2 made the structures and vibrations, from starts that learned potentials proposed, and r²SCAN+rVV10, optB88-vdW and RPBE are single points on those structures. optB88-vdW is close kin to rev-vdW-DF2, so their agreement shows little, and RPBE has no dispersion, so it binds large fragments too weakly. A star marks what is adsorbed. Each fragment is alone in its cell on a clean face, where a film that grows is crowded and rough. Energies are electronic, with no zero-point energy unless they say so. The slab is Ir96, with its lowest 64 atoms held, in a cell of 1.03 nm² by 30 Å, with a dipole correction. Its k-mesh is 2×2 shifted for structures and 3×3 shifted for energies, which are extrapolated from a Gaussian smearing of 0.2 eV. Each energy had a search for lower electronic states. rev-vdW-DF2's also tested for a magnet, and the other methods have spin only where it found one. Free molecules and solids were relaxed in rev-vdW-DF2 too, in cells and meshes of their own, and each method has one cutoff for them and the slab. Atoms count as bonded within 1.22 times the sum of their covalent radii plus 0.1 Å, and hollows of different stacking aren't told apart. Wavenumbers are with the slab held still, so by the reduced mass the stretch of a bond to one of its atoms is too low, by up to about half where that atom is much the lighter.", "search": "The learned potential PET-MAD relaxed 112 starts, which were made by docking it at random sites. It then tried 96 changes to the lowest. Another learned potential relaxed 144 more starts. DFT relaxed 5 of the proposed structures.", "known_errors": ["Against 9 binding energies of H, O and small molecules on Ru, Rh and Ir, derived from measurements, the mean absolute error was 0.33 eV (29% of the mean size) in rev-vdW-DF2, 0.49 (43%) in r²SCAN+rVV10, 0.33 (29%) in optB88-vdW and 0.29 (25%) in RPBE. In rev-vdW-DF2, all of them were too strong. RPBE's error is mostly that of NH₃ and two alkanes, which it binds too weakly or not at all. In rev-vdW-DF2, 7 differences between them of over 0.2 eV (0.61 on average) were 25% off, and 100% had the right sign. So rev-vdW-DF2 missed our pass mark (0.2 eV and 25%, with differences under 50% off and 85% right in sign). Trends between faces are barely tested. No measured case had a halogen, a precursor or a large ligand, or was on Mo or a compound.", "In all 26 whole reactions that were checked against tabulated enthalpies (of metal halides, carbonyls and RuO₄), all four methods put the way from the gaseous precursor to the film too far uphill, by a mean 1.6 to 1.9 eV a molecule (47% to 57% of the mean size). Their spread doesn't show this error, and how it's shared among the steps is unknown.", "A random 75 early fragments were searched again, about three times as hard and from another seed. In rev-vdW-DF2 that found a state over 0.1 eV lower (3% of a mean formation energy) in 6 of them, by at most 0.8 eV. The larger ones among them had had about 50 to 65 starts on PET-MAD, where later ones have 112."], "first_starts_that_became_something_else_on_PET-MAD": {"Al(CH3C(O)CC(CH3)O)* + H*": 3}, "formation_energy_eV": {"reaction": "Al(solid) + 5 CH4(g) + 2 H2O(g) → Al(acac)* + 8.5 H2(g)", "rev-vdW-DF2": 1.46, "r²SCAN+rVV10": 1.8, "optB88-vdW": 1.12, "RPBE": 3.3, "range": "2.18 eV, 114% of their mean size (0.68 eV without RPBE)", "signs": "agree"}, "in_rev-vdW-DF2": {"bonded": "Al to 3 Ir", "bonds_to_the_slab_Å": {"Al1–Ir(s)": [2.43, 2.49, 2.93]}, "own_bonds_Å": {"C2–C6": 1.49, "Al1–O7": 1.82, "C6–O7": 1.3, "C6–C8": 1.4, "C8–C10": 1.4, "C10–C11": 1.49, "Al1–O15": 1.82, "C10–O15": 1.3}, "bader_charge_e": 1.34, "bader_charges_e": {"Al1": 2.25, "C2": 0.02, "C6": 0.72, "O7": -1.3, "C8": -0.04, "C10": 0.71, "C11": 0.01, "O15": -1.3}, "work_function_eV": {"clean": 5.75, "with_it": 4.19}, "d_band_centre_of_the_bonded_atoms_when_clean_eV": -2.13, "largest_move_of_a_slab_atom_Å": 0.09, "wavenumbers_cm-1": "27 34 47 56 88 118 130 148 164 183 232 267 369 396 409 534 552 618 637 701 786 932 936 1000 1007 1011 1016 1170 1286 1334 1344 1351 1406 1412 1426 1427 1511 1523 2913 2930 2996 3003 3057 3058 3121", "structure_Å": "Al1 0.00 0.00 2.04; C2 -2.24 -2.17 4.59; H3 -1.51 -2.88 5.00; H4 -2.74 -2.67 3.74; H5 -2.99 -1.91 5.35; C6 -1.54 -0.96 4.05; O7 -0.51 -1.22 3.30; C8 -1.99 0.34 4.32; H9 -2.87 0.46 4.94; C10 -1.31 1.49 3.89; C11 -1.78 2.86 4.24; H12 -2.56 2.86 5.00; H13 -2.17 3.32 3.31; H14 -0.93 3.48 4.55; O15 -0.25 1.44 3.13; Ir(s) -1.44 -0.29 0.02; Ir(s) 1.40 -0.29 0.07; Ir(s) -0.03 2.11 0.02"}, "run_times": ["a search for a fragment's poses with the learned potential PET-MAD (111 atoms): 923 s on 16 vCPUs (AMD EPYC).", "relaxations with a learned potential, and not DFT (111 atoms): 29 s on one shared H100.", "rev-vdW-DF2 relaxation of a slab, 6 runs (96 to 111 atoms): 58 to 1,877 s each on 16 vCPUs (AMD EPYC, Intel Xeon).", "rev-vdW-DF2 single point on a slab, with a search for lower electronic states, 3 runs (96 to 111 atoms): 37 to 1,568 s each on 16 vCPUs (AMD EPYC, Intel Xeon).", "r²SCAN+rVV10 single point on a slab, with a search for lower electronic states, 2 runs (96 to 111 atoms): 276 to 326 s each on 16 vCPUs (AMD EPYC).", "optB88-vdW single point on a slab, with a search for lower electronic states, 2 runs (96 to 111 atoms): 70 to 105 s each on 16 vCPUs (AMD EPYC).", "RPBE single point on a slab, with a search for lower electronic states, 2 runs (96 to 111 atoms): 52 to 210 s each on 16 vCPUs (AMD EPYC, Intel Xeon).", "rev-vdW-DF2 force constants of an adsorbate by finite differences in the DFT code, 3 runs (111 atoms): 1,601 to 2,357 s each on 16 vCPUs (Intel Xeon)."]}